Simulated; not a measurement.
{"material": "amorphous SiO₂/largely crystalline HfO₂ with an oxide layer of 50% Mg and 50% Sr, at 10.9×10¹⁴ cations/cm²", "family": "thinner and thicker dipole layers between amorphous silica and largely crystalline hafnia", "design": {"dopant": "Mg", "codopant": "Sr", "share": 50, "cations": 12}, "added_cations_1e14_per_cm2": {"Mg": 5.44, "Sr": 5.44}, "method": "Learned potentials made this structure. NEP89 quenched the two films, and PET-MAD relaxed them, and then, with every mass set to 25 u, melted the middle of the stack at 5000 K, held it at 3200 K for 4.5 ps, cooled it to 1400 K in 9 ps and then to 100 K, and relaxed it. r²SCAN at 500 eV (PAW, Γ point, dipole correction) then relaxed it for up to 12 steps, towards 0.12 eV/Å. Atoms tagged 0 stayed where the potentials put them, and those tagged 2 moved as one body. The undoped stacks' and crystalline oxides' values were calculated beforehand in the DFT code, with the same PAW files. A threshold shift is the vacuum step of a blank, which is the same stack with a layer of HfO₂, less this stack's. The blank's layer has as many cations as this one. What HSE06 adds to the blank is taken from a blank with eight. No cell was tested for whether bonds still join the silica to the hafnia.", "check_against_measurements": "At this dose the method failed its check. With La, Al and Y, mean shifts from the blank were 0.37 V off, where predicting no shift gives 0.29, though the three came out in the measured order. From the stack with no layer, which wasn't the check's zero, they were 0.20 V off. The measured values were interpolated or scaled from other doses, and the other elements and quantities are unchecked at this one. Measured with Mg alone, in other stacks: −0.2 V (Ritzenthaler et al., ICICDT 2015) and −0.5 V (Sato et al., VLSI Symposium 2008), both at unknown doses. Measured with Sr alone, in other stacks: the most negative of five caps of unknown dose (Kirsch et al., Applied Physics Letters, 2008), whose shifts were 0.25 to 0.6 V in size (Sivasubramani et al., VLSI Symposium 2007).", "limits": "There is no silicon channel, gate metal or fixed charge, and the layer was put at the interface by hand. The potentials have no explicit long-range electrostatics. PET-MAD's energies favour large dipoles more than r²SCAN's do, so it probably exaggerates differences between layers. The slab's free faces can set its gap. The melt's height is fixed by an assumed volume for each oxide, which the added thickness mostly repeats.", "note": "This is one small glass. Its step scatters from glass to glass by 0.6 to 1.2 V, depending on the layer, so only the mean of many is a prediction. A state's shares are as the DFT code divides it among the atoms, and another division would give other shares.", "zero_of_the_shifts": "The blank only adds HfO₂ to HfO₂, which should shift nothing, yet its vacuum step lies 0.41 ± 0.05 V from that of the stack with no layer, for an unknown cause. So the zero of these shifts is unsure by about that much, and those from the blank were mostly more negative than the measured ones.", "threshold_shift_of_all_cells_V": {"mean": -1.234, "standard_error": 0.091, "cells": 128, "mean_from_the_stack_with_no_layer": -0.824}, "r2SCAN": {"vacuum_step_hafnia_less_silica_eV": -0.113, "slab_gap_eV": 3.991, "highest_filled_state_shares": {"O": 0.95, "Si": 0.03, "Hf": 0.0, "Mg": 0.0, "Sr": 0.02}, "lowest_empty_state_shares": {"O": 0.57, "Si": 0.08, "Hf": 0.27, "Mg": 0.03, "Sr": 0.05}, "threshold_shift_V": -1.642, "largest_force_left_eV_per_angstrom": 0.113, "dopants": {"Mg": {"effective_coordination_number": 4.25, "oxygen_bond_angstrom": 1.995, "share_of_its_oxygens_on_Si": 0.39, "share_of_its_oxygens_on_Hf": 0.7}, "Sr": {"effective_coordination_number": 4.9, "oxygen_bond_angstrom": 2.511, "share_of_its_oxygens_on_Si": 0.6, "share_of_its_oxygens_on_Hf": 0.44}}, "Si_O_Si_bridges": 41, "oxygens_on_one_Si": 14, "O_O_bonds": 0}, "structure_from_the_learned_potentials": {"cell_angstrom": [10.5, 10.5, 30.0], "elements": "O Si O Si O O O O O O Si O Si O O O O Si O Si O O O Si O O Si O O O O Si Si Si O O Si O Si O O O O O O O Si Si Si O Si O Si Si O Si O O O O Si O Si Si O O O O O O Si O O Hf O O Hf Hf Hf Hf O Hf O O Hf O Hf Hf Hf Hf O Hf O O O Hf O O Hf Hf O O O O O O O O O O O Hf Hf O O O O O Hf O Hf Hf O Hf Hf O O O Hf O O O O O O O Hf O O O O O O O O Mg Sr O Sr Sr Mg Mg O O Sr Mg O O O O O Sr O O O Sr Mg Mg", "tags": "011100111010010010100100011001100000111000110001110100000111101111111011211212222112122221111221122112222122121211212221211211122221121111121211111111111111111111111111", "positions_angstrom": [[3.092, 1.121, 7.798], [6.748, 9.29, 11.4], [5.29, 5.756, 10.061], [4.317, 7.983, 12.445], [2.183, 6.984, 6.007], [3.866, 6.94, 8.048], [1.64, 2.243, 9.821], [7.215, 9.061, 9.767], [8.871, 4.1, 13.033], [9.058, 6.115, 8.716], [2.126, 10.157, 11.441], [5.565, 9.463, 7.64], [1.804, 0.98, 8.764], [7.244, 5.982, 12.129], [3.583, 2.873, 5.984], [0.832, 9.074, 6.646], [8.945, 2.476, 10.775], [8.568, 6.41, 7.206], [1.866, 10.199, 9.789], [7.041, 9.083, 8.202], [3.903, 4.361, 8.281], [10.381, 7.36, 10.604], [1.005, 6.893, 8.319], [4.42, 4.039, 6.767], [9.868, 6.897, 6.317], [3.872, 6.327, 12.477], [8.37, 0.983, 14.831], [9.535, 0.22, 5.638], [8.294, 2.97, 8.267], [2.659, 3.877, 11.825], [5.613, 8.099, 11.512], [8.001, 0.454, 6.17], [0.483, 0.132, 6.372], [3.167, 1.306, 6.193], [6.786, 10.088, 5.432], [8.024, 4.979, 6.583], [2.536, 5.552, 11.778], [6.611, 5.093, 14.484], [7.726, 2.711, 17.289], [7.524, 7.674, 7.448], [7.779, 2.079, 5.992], [0.487, 0.898, 7.819], [8.2, 9.097, 12.056], [8.618, 2.28, 15.882], [7.997, 10.326, 7.7], [5.934, 3.531, 6.974], [3.774, 6.914, 6.403], [8.806, 3.716, 9.676], [1.859, 2.526, 11.426], [3.082, 8.916, 11.812], [7.532, 3.424, 6.916], [5.575, 3.983, 12.07], [3.947, 5.738, 9.154], [5.308, 9.598, 6.043], [4.627, 8.132, 5.692], [0.841, 7.464, 6.795], [4.285, 0.281, 5.626], [6.04, 0.185, 11.635], [4.586, 8.447, 13.919], [0.464, 2.53, 12.32], [9.317, 2.712, 12.342], [4.343, 5.45, 5.939], [10.466, 6.241, 9.49], [6.338, 5.04, 11.115], [7.455, 4.443, 10.119], [1.303, 6.01, 12.638], [10.273, 4.551, 9.887], [2.668, 5.865, 10.178], [9.555, 10.442, 15.088], [1.712, 0.873, 5.561], [7.884, 5.42, 13.551], [8.95, 2.451, 18.376], [3.767, 3.063, 22.561], [6.488, 8.335, 19.166], [2.539, 9.986, 18.945], [8.967, 8.31, 24.515], [1.938, 9.759, 16.837], [10.264, 3.058, 24.144], [2.353, 8.311, 23.043], [5.016, 3.059, 24.145], [6.488, 10.059, 22.753], [5.561, 10.408, 16.721], [7.268, 4.188, 17.291], [9.016, 6.558, 22.558], [1.169, 7.976, 19.307], [8.967, 1.312, 24.515], [10.264, 6.558, 24.143], [10.265, 10.058, 24.144], [7.601, 1.309, 23.04], [2.81, 2.784, 16.178], [5.06, 8.457, 20.688], [3.698, 2.9, 20.331], [1.246, 4.083, 16.87], [9.016, 10.058, 22.558], [3.718, 8.312, 24.519], [8.97, 6.586, 20.323], [8.082, 7.122, 18.615], [3.718, 4.816, 24.519], [2.352, 4.812, 23.044], [3.911, 6.687, 20.354], [3.091, 4.794, 20.8], [0.908, 4.809, 24.566], [3.718, 1.312, 24.518], [8.968, 4.811, 24.516], [1.239, 6.561, 22.754], [10.331, 1.143, 20.8], [9.018, 3.059, 22.557], [6.161, 8.308, 24.563], [0.669, 3.183, 19.618], [6.489, 3.058, 22.755], [10.226, 8.244, 20.715], [5.015, 10.058, 24.144], [1.186, 1.162, 19.315], [0.16, 6.146, 19.387], [6.16, 1.309, 24.566], [0.892, 8.16, 17.256], [1.239, 3.059, 22.756], [1.239, 10.061, 22.755], [7.602, 4.809, 23.04], [7.867, 1.411, 20.876], [2.351, 1.31, 23.044], [9.277, 2.915, 20.416], [2.63, 6.613, 18.863], [7.601, 8.31, 23.04], [3.974, 10.102, 20.389], [8.286, 4.704, 20.789], [1.334, 1.202, 17.26], [3.767, 10.06, 22.56], [5.015, 6.558, 24.144], [6.488, 6.559, 22.753], [3.768, 6.562, 22.559], [5.265, 10.097, 18.753], [4.132, 1.18, 15.481], [0.91, 8.309, 24.567], [6.858, 0.487, 15.03], [2.541, 1.32, 20.868], [9.165, 9.981, 20.456], [3.274, 2.879, 18.405], [5.428, 6.539, 19.075], [0.91, 1.308, 24.568], [5.046, 1.466, 20.479], [6.16, 4.808, 24.566], [3.84, 9.337, 16.534], [0.025, 9.986, 18.882], [1.198, 2.368, 14.96], [10.491, 2.534, 16.732], [10.133, 7.938, 12.954], [7.842, 9.965, 18.974], [5.528, 1.767, 13.156], [0.639, 4.797, 14.579], [6.622, 0.998, 19.432], [0.657, 0.683, 14.019], [6.557, 1.605, 17.551], [6.522, 8.664, 16.965], [9.622, 9.711, 10.169], [4.841, 4.914, 13.704], [2.545, 8.298, 20.897], [8.997, 6.304, 14.295], [8.654, 1.568, 13.291], [7.713, 8.272, 20.929], [1.738, 9.827, 14.852], [6.158, 6.068, 16.759], [3.661, 4.142, 15.045], [2.723, 1.17, 11.907], [0.679, 10.108, 12.14], [8.999, 8.855, 17.018], [3.611, 9.871, 14.636], [1.499, 4.819, 18.709]]}, "structure_after_r2SCAN": {"cell_angstrom": [10.5, 10.5, 30.0], "elements": "O Si O Si O O O O O O Si O Si O O O O Si O Si O O O Si O O Si O O O O Si Si Si O O Si O Si O O O O O O O Si Si Si O Si O Si Si O Si O O O O Si O Si Si O O O O O O Si O O Hf O O Hf Hf Hf Hf O Hf O O Hf O Hf Hf Hf Hf O Hf O O O Hf O O Hf Hf O O O O O O O O O O O Hf Hf O O O O O Hf O Hf Hf O Hf Hf O O O Hf O O O O O O O Hf O O O O O O O O Mg Sr O Sr Sr Mg Mg O O Sr Mg O O O O O Sr O O O Sr Mg Mg", "tags": "011100111010010010100100011001100000111000110001110100000111101111111011211212222112122221111221122112222122121211212221211211122221121111121211111111111111111111111111", "positions_angstrom": [[3.092, 1.121, 7.798], [6.766, 9.195, 11.4], [5.323, 5.706, 10.011], [4.429, 7.826, 12.352], [2.183, 6.984, 6.007], [3.866, 6.94, 8.048], [1.662, 2.221, 9.811], [7.24, 9.102, 9.758], [8.934, 3.897, 12.963], [9.058, 6.115, 8.716], [2.222, 10.042, 11.374], [5.565, 9.463, 7.64], [1.804, 0.98, 8.764], [7.251, 5.843, 12.16], [3.583, 2.873, 5.984], [0.832, 9.074, 6.646], [9.025, 2.374, 10.691], [8.568, 6.41, 7.206], [1.912, 10.153, 9.735], [7.041, 9.083, 8.202], [3.903, 4.361, 8.281], [10.421, 7.266, 10.627], [1.005, 6.893, 8.319], [4.42, 4.039, 6.767], [9.868, 6.897, 6.317], [3.91, 6.2, 12.414], [8.545, 0.492, 14.577], [9.535, 0.22, 5.638], [8.294, 2.97, 8.267], [2.721, 3.787, 11.785], [5.669, 7.963, 11.352], [8.001, 0.454, 6.17], [0.483, 0.132, 6.372], [3.167, 1.306, 6.193], [6.786, 10.088, 5.432], [8.024, 4.979, 6.583], [2.554, 5.448, 11.758], [6.667, 4.619, 14.351], [7.988, 2.088, 17.097], [7.524, 7.674, 7.448], [7.779, 2.079, 5.992], [0.487, 0.898, 7.819], [8.223, 8.962, 12.032], [8.89, 1.687, 15.712], [7.997, 10.326, 7.7], [5.934, 3.531, 6.974], [3.774, 6.914, 6.403], [8.857, 3.665, 9.661], [1.935, 2.426, 11.414], [3.199, 8.825, 11.783], [7.532, 3.424, 6.916], [5.578, 3.852, 11.928], [3.947, 5.738, 9.154], [5.308, 9.598, 6.043], [4.627, 8.132, 5.692], [0.841, 7.464, 6.795], [4.285, 0.281, 5.626], [6.024, 0.043, 11.748], [4.822, 8.203, 13.817], [0.536, 2.451, 12.268], [9.399, 2.524, 12.265], [4.343, 5.45, 5.939], [10.48, 6.194, 9.472], [6.358, 4.956, 11.066], [7.532, 4.416, 10.115], [1.33, 5.849, 12.658], [10.315, 4.508, 9.813], [2.664, 5.828, 10.17], [9.688, 9.881, 14.723], [1.712, 0.873, 5.561], [7.928, 5.157, 13.507], [9.22, 1.911, 18.185], [4.255, 2.422, 22.335], [6.926, 7.72, 18.999], [2.956, 9.413, 18.742], [9.456, 7.669, 24.289], [2.193, 9.216, 16.708], [10.753, 2.418, 23.917], [2.841, 7.67, 22.816], [5.505, 2.418, 23.919], [6.976, 9.418, 22.527], [5.905, 9.76, 16.499], [7.44, 3.532, 17.064], [9.505, 5.917, 22.331], [1.613, 7.312, 19.07], [9.456, 0.671, 24.289], [10.752, 5.917, 23.917], [10.754, 9.417, 23.918], [8.09, 0.668, 22.814], [3.034, 2.307, 15.982], [5.511, 7.831, 20.504], [4.193, 2.274, 20.128], [1.515, 3.598, 16.747], [9.505, 9.417, 22.332], [4.207, 7.671, 24.292], [9.407, 5.955, 20.097], [8.513, 6.491, 18.376], [4.206, 4.175, 24.293], [2.84, 4.171, 22.818], [4.358, 6.06, 20.152], [3.52, 4.161, 20.583], [1.397, 4.168, 24.339], [4.206, 0.671, 24.292], [9.456, 4.17, 24.29], [1.728, 5.92, 22.528], [10.784, 0.517, 20.57], [9.506, 2.418, 22.331], [6.649, 7.667, 24.337], [1.006, 2.582, 19.391], [6.978, 2.418, 22.528], [10.676, 7.629, 20.457], [5.504, 9.417, 23.918], [1.64, 0.61, 19.113], [0.602, 5.506, 19.2], [6.648, 0.668, 24.34], [1.28, 7.503, 17.033], [1.727, 2.418, 22.53], [1.727, 9.42, 22.529], [8.091, 4.168, 22.814], [8.317, 0.742, 20.654], [2.84, 0.67, 22.818], [9.67, 2.289, 20.213], [3.086, 5.97, 18.647], [8.09, 7.669, 22.814], [4.401, 9.464, 20.17], [8.695, 4.084, 20.581], [1.644, 0.698, 17.056], [4.255, 9.419, 22.334], [5.504, 5.917, 23.917], [6.976, 5.918, 22.527], [4.256, 5.921, 22.333], [5.684, 9.424, 18.553], [4.343, 0.837, 15.256], [1.398, 7.668, 24.341], [7.036, 0.025, 14.807], [3.008, 0.726, 20.658], [9.643, 9.362, 20.205], [3.555, 2.275, 18.252], [5.879, 5.918, 18.899], [1.398, 0.668, 24.341], [5.506, 0.822, 20.247], [6.648, 4.167, 24.339], [4.105, 8.942, 16.327], [0.482, 9.404, 18.582], [1.373, 1.939, 14.812], [10.753, 2.051, 16.654], [10.129, 7.743, 12.979], [8.293, 9.325, 18.735], [5.694, 1.716, 13.283], [0.827, 4.426, 14.55], [7.066, 0.327, 19.215], [0.853, 0.256, 13.969], [6.873, 0.942, 17.364], [6.903, 8.079, 16.726], [9.661, 9.596, 10.204], [4.868, 4.718, 13.582], [3.002, 7.666, 20.653], [8.966, 6.056, 14.355], [8.77, 1.3, 13.128], [8.173, 7.639, 20.699], [1.92, 9.369, 14.743], [6.622, 5.563, 16.594], [3.783, 3.701, 14.806], [2.777, 1.058, 11.846], [0.785, 9.928, 12.085], [9.36, 8.193, 16.751], [3.788, 9.624, 14.452], [1.954, 4.185, 18.58]]}, "run_times": ["melt and quench of 2 cells with the learned potential PET-MAD, 64 runs (168 atoms): 3,238 to 5,884 s each on 4 vCPUs (AMD EPYC, Intel Xeon).", "r²SCAN relaxation, 128 runs (168 atoms): 125 to 979 s each on 16 vCPUs (AMD EPYC, Intel Xeon).", "HSE06 single point, 4 runs (168 atoms): 448 to 914 s each on 16 vCPUs (AMD EPYC, Intel Xeon)."]}